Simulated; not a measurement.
{"case": "Ga in place of Ge or Si at the interface of C49-TiSi₂(010) on Si₀.₅Ge₀.₅(001)", "method": "The results below are calculated by density functional theory, and not measured. Each follows the name of its functional. The learned potential PET-MAD relaxed 359 starting structures. From its lowest and displacements of the best, r²SCAN in our DFT code (PAW, 500 eV, Gaussian smearing of 0.1 eV) relaxed 28 to 0.02 eV/Å on a shifted 3×3 k-mesh, and gave the listed sites' values on 5×5. The slab has a dipole correction. Its two ends are held, at the distance that PET-MAD's relaxation or else the clean cell gave, unless r²SCAN's stress across it was over 0.3 GPa and so reset that. HSE06, also in our DFT code, ran on the whole cell at r²SCAN's structures. Its value is its difference from r²SCAN on 3×3, added to r²SCAN's. Taking that on 2×2 instead moves the energies and shifts that are given by up to 0.03 eV. For 5 of HSE06's sites our DFT code warned that a state with a gap or unpaired electrons might lie lower, which wasn't pursued. Band edges are the bulk crystal's in the same functional, placed in the cell by the potential at its atoms. For the lower density, only each region's lowest site, and any undistorted rival of a distorted one, were relaxed again by r²SCAN in a wider cell, with spin where they had it and values on 3×3. The meshes leave a change of under about 0.03 eV between the densities unresolved. A site has spin only where a moment is given. Nothing has spin–orbit coupling.", "check_against_measurements": "This method failed its check against measurements: r²SCAN missed 14 segregation and partition energies at silicides and germanides by 0.46 eV (root mean square), against 0.28 eV for guessing zero, though nearly all of those rest on one study each and about half weren't at equilibrium. Its shifts at the lowest site missed 22 measured changes in the effective barrier, mostly at unknown densities of dopant, by 0.26 eV, against 0.29 eV for guessing no change, and had the right sign for only 11 of the 15 that were 0.1 eV or more. No measurement tested the segregation energy from the semiconductor's interior, which site is lowest, the barriers themselves, or any value in HSE06 or at the lower density.", "numerical_checks": "In 24 cases at contacts, r²SCAN single points in VASP came within 0.08 eV of our DFT code's for one segregation energy each and any shift, and a finer k-mesh moved those by up to 0.04 eV. A longer search found no lower site for that energy but for a form of Se in Si that only a dense sheet can take. A slab thinner by a fifth moved four dopants' energies at one contact by up to 0.07 eV from the semiconductor's interior and 0.13 eV from the metal's.", "limits": "This is one ordered interface at 0 K, with one dopant atom in each cell. It has no steps, dislocations, vacancies, clusters or second phases, which can dominate a real sample, and nothing tests whether so much of the dopant would dissolve.", "interface": "Calculated figures here are r²SCAN's, unless another method is named. C49-TiSi₂ (space group Cmcm, with a = 3.53, b = 13.52 and c = 3.57 Å before straining) is laid with its (010) face on Si₀.₅Ge₀.₅(001), and its [1 0 1] direction along the semiconductor's [2 1 0]. The semiconductor has r²SCAN's own lattice, and the contact is strained to fit it, by −1.0% both along that direction and across it, with a shear strain of 0.5%. That leaves it under a mean compression of 2.8 GPa, which a relaxed film lacks. That stress raises a dopant's energy inside the contact by about 0.09 eV for each 5 Å³ that it adds, and does the opposite for one that shrinks the crystal. This orientation was picked because it fits a small cell, and needn't be the one in which a real film grows. The SiGe is an ordered stand-in for the random alloy, in which every atom has two Si and two Ge neighbours. The Si₀.₅Ge₀.₅ ends in a plane of 2 Si and 2 Ge, with 1 bond between those atoms. The next plane has 5 Si, and the one over it 5 Ti. The bonds from the semiconductor to the contact, up to 1.2 times the sum of the covalent radii, are 3 Ge–Si of 2.45 to 2.68 Å, 2 Si–Si of 2.37 to 2.39 Å, 2 Si–Ti of 2.64 to 2.83 Å and 2 Ge–Ti of 2.68 to 2.81 Å. The slab has 29 Å of the semiconductor under 17 Å of the contact. The contact's far face is held on the strained crystal's sites, and is bare. Hydrogen closes every bond of the semiconductor's far face. The learned potential PET-MAD searched over where each crystal ends and how the two lie, with single atoms of Ti and Si added or removed, and r²SCAN relaxed 10 of its lowest structures. The lowest of those was taken. Short anneals with that potential then found no lower arrangement of the same atoms, and in r²SCAN another is only 0.16 eV higher. The search may have missed a lower structure, and kept only abrupt ones, so any mixing or further reaction of the two crystals is left out. The structure wasn't compared with a measured one.", "definitions": "The segregation energy is that of the cell with Ga on the lowest site found at the interface, less that with it on the lowest found in one side's interior, both in place of Ge or Si. It is negative where the dopant prefers the interface, which reaches from about 4.0 Å under the boundary to 4.6 Å over it. The boundary is the height at which Si₀.₅Ge₀.₅, below, meets C49-TiSi₂. The energies in sites count from that lowest site at the interface. Every cell is neutral and has one dopant, so in an interior too the dopants form a sheet. Its carriers can pass to the other side, 1 to 2 nm away, so that reference isn't a bulk crystal's at a set Fermi level. The shift is the doped cell's barrier for electrons less the clean cell's, from the electrostatic potential at the deep atoms of each side, so that it includes any band bending in the first 1 to 2 nm. The barrier for holes changes by as much the other way. A barrier lies between the Fermi level and a band edge of bulk Si₀.₅Ge₀.₅, and is negative where the Fermi level is in that band. Ga was also tried in place of Ti or as an interstitial, with DFT only where the potential put that near the lowest. Sites that replace different atoms are compared at the chemical potentials that the crystals Si, Ge and TiSi₂ set.", "warnings": ["Some of these results are doubtful; see the notes after them."], "dopant_density_in_1e14_per_cm2": 1.62, "segregation_energy_eV": {"from the interior of Si₀.₅Ge₀.₅": {"r2SCAN": -0.74, "HSE06": -0.93}, "from the interior of C49-TiSi₂": {"r2SCAN": -0.37, "HSE06": -0.39}}, "electron_barrier_shift_eV": {"r2SCAN": 0.2, "HSE06": 0.27}, "lowest_site_at_the_interface": {"relaxed_in": "r2SCAN", "place": "the first atomic layer of Si₀.₅Ge₀.₅", "sort": "in place of Ge", "height_over_the_boundary_A": -1.0, "neighbours": "1 Ge at 2.44 Å, 3 Si at 2.46 to 2.57 Å and 1 Ti at 2.80 Å", "replaces_atom": 96}, "partition_energy_eV": {"inside C49-TiSi₂ less inside Si₀.₅Ge₀.₅": {"r2SCAN": -0.37, "HSE06": -0.55}}, "barriers_eV": {"r2SCAN": {"clean": {"for electrons": 0.39, "for holes": 0.2}, "doped": {"for electrons": 0.59, "for holes": 0.0}}, "HSE06": {"clean": {"for electrons": 0.53, "for holes": 0.4}, "doped": {"for electrons": 0.8, "for holes": 0.13}}}, "at_a_lower_density_in_r2SCAN": {"dopant_density_in_1e14_per_cm2": 0.81, "segregation_energy_eV": {"from the interior of Si₀.₅Ge₀.₅": -0.66, "from the interior of C49-TiSi₂": -0.36}, "electron_barrier_shift_eV": 0.1, "neighbours_at_the_interface": "1 Ge at 2.44 Å, 3 Si at 2.46 to 2.57 Å and 1 Ti at 2.80 Å"}, "sites": [{"relaxed_in": "r2SCAN", "place": "the interior of Si₀.₅Ge₀.₅", "sort": "in place of Si", "height_over_the_boundary_A": -16.2, "neighbours": "2 Si at 2.39 Å and 2 Ge at 2.41 Å", "replaces_atom": 44, "counts_as_the_interface": false, "energy_eV": {"r2SCAN": 0.74, "HSE06": 0.93}, "raises_the_upper_ends_levels_against_the_lowers_by_eV": {"r2SCAN": -0.34}}, {"relaxed_in": "r2SCAN", "place": "the interior of Si₀.₅Ge₀.₅", "sort": "in place of Ge", "height_over_the_boundary_A": -14.8, "neighbours": "2 Si at 2.38 Å and 2 Ge at 2.42 Å", "replaces_atom": 49, "counts_as_the_interface": false, "energy_eV": {"r2SCAN": 0.76}, "raises_the_upper_ends_levels_against_the_lowers_by_eV": {"r2SCAN": -0.34}}, {"relaxed_in": "r2SCAN", "place": "the sixth atomic layer of Si₀.₅Ge₀.₅", "sort": "in place of Si", "height_over_the_boundary_A": -7.8, "neighbours": "2 Si at 2.39 Å and 2 Ge at 2.41 to 2.42 Å", "replaces_atom": 85, "counts_as_the_interface": false, "energy_eV": {"r2SCAN": 0.65}, "raises_the_upper_ends_levels_against_the_lowers_by_eV": {"r2SCAN": -0.28}}, {"relaxed_in": "r2SCAN", "place": "the third atomic layer of Si₀.₅Ge₀.₅", "sort": "in place of Si", "height_over_the_boundary_A": -3.6, "neighbours": "2 Si at 2.39 to 2.40 Å and 2 Ge at 2.44 to 2.45 Å", "replaces_atom": 91, "counts_as_the_interface": true, "energy_eV": {"r2SCAN": 0.37, "HSE06": 0.43}, "electron_barrier_shift_eV": {"r2SCAN": 0.31, "HSE06": 0.49}}, {"relaxed_in": "r2SCAN", "place": "the first atomic layer of Si₀.₅Ge₀.₅", "sort": "in place of Si", "height_over_the_boundary_A": -1.0, "neighbours": "2 Ge at 2.43 to 2.60 Å, 2 Si at 2.44 to 2.50 Å and 1 Ti at 2.84 Å", "replaces_atom": 95, "counts_as_the_interface": true, "energy_eV": {"r2SCAN": 0.01, "HSE06": 0.02}, "electron_barrier_shift_eV": {"r2SCAN": 0.21, "HSE06": 0.28}}, {"relaxed_in": "r2SCAN", "place": "the first atomic layer of Si₀.₅Ge₀.₅", "sort": "in place of Ge", "height_over_the_boundary_A": -1.0, "neighbours": "1 Ge at 2.44 Å, 3 Si at 2.46 to 2.57 Å and 1 Ti at 2.80 Å", "replaces_atom": 96, "counts_as_the_interface": true, "energy_eV": {"r2SCAN": 0.0, "HSE06": 0.0}, "electron_barrier_shift_eV": {"r2SCAN": 0.2, "HSE06": 0.27}}, {"relaxed_in": "r2SCAN", "place": "the first atomic layer of C49-TiSi₂", "sort": "in place of Si", "height_over_the_boundary_A": 0.8, "neighbours": "4 Ti at 2.57 to 2.79 Å and 1 Si at 2.71 Å", "replaces_atom": 106, "counts_as_the_interface": true, "energy_eV": {"r2SCAN": 0.03}, "electron_barrier_shift_eV": {"r2SCAN": -0.02}}, {"relaxed_in": "r2SCAN", "place": "the first atomic layer of C49-TiSi₂", "sort": "in place of Si", "height_over_the_boundary_A": 0.9, "neighbours": "4 Ti at 2.58 to 2.77 Å and 1 Ge at 2.72 Å", "replaces_atom": 112, "counts_as_the_interface": true, "energy_eV": {"r2SCAN": 0.07}, "electron_barrier_shift_eV": {"r2SCAN": -0.01}}, {"relaxed_in": "r2SCAN", "place": "the interior of C49-TiSi₂", "sort": "in place of Si", "height_over_the_boundary_A": 7.9, "neighbours": "2 Si at 2.42 Å and 6 Ti at 2.58 to 2.93 Å", "replaces_atom": 136, "counts_as_the_interface": false, "energy_eV": {"r2SCAN": 0.37, "HSE06": 0.39}}, {"relaxed_in": "r2SCAN", "place": "the interior of C49-TiSi₂", "sort": "in place of Si", "height_over_the_boundary_A": 10.4, "neighbours": "4 Si at 2.50 Å and 4 Ti at 2.69 to 2.71 Å", "replaces_atom": 147, "counts_as_the_interface": false, "energy_eV": {"r2SCAN": 0.37}}], "change_in_an_electrons_potential_energy": {"about": "In r²SCAN, with the dopant on that lowest site: the median over the other atoms in slices of 4 Å, against the deep atoms of Si₀.₅Ge₀.₅.", "height_over_the_boundary_A": [-29, -26, -22, -18, -13, -10, -6, -2, 2, 7, 10, 14, 17], "eV": [0.0, 0.0, 0.0, 0.0, 0.0, 0.0, 0.01, 0.02, -0.17, -0.2, -0.2, -0.21, -0.2]}, "structures": {"about": "Cartesian positions in Å, both relaxed in r²SCAN. The doped one has the lowest site at the interface, and began from PET-MAD's relaxed structure. Atoms count from 1.", "cell": [[5.5488, 5.5488, 0.0], [-5.5488, 5.5488, 0.0], [0.0, 0.0, 61.5649]], "boundary_z": 37.86, "held_atoms": [1, 2, 3, 5, 17, 18, 19, 21, 33, 34, 35, 36, 37, 38, 39, 40, 141, 143, 144, 149, 151, 152, 157, 159, 160, 165, 167, 168, 173, 175, 176], "clean": ["Si -1.582 3.877 7.877", "Ge 1.146 6.705 7.832", "Si -0.002 8.294 9.186", "Si -1.340 6.912 10.558", "Ge -2.709 5.556 9.133", "Ge -4.159 4.162 10.533", "Si -0.030 11.051 11.935", "Si -1.361 9.669 13.323", "Ge -2.748 8.291 11.929", "Ge 1.350 1.354 13.316", "Si -0.029 2.739 14.712", "Si 4.187 6.904 16.099", "Ge 2.804 5.519 14.704", "Ge 1.355 4.133 16.095", "Si -0.030 5.520 17.485", "Ge -2.745 2.747 17.486", "Si -1.583 9.426 7.876", "Ge 1.146 1.156 7.832", "Si -0.001 2.745 9.186", "Si -1.340 1.363 10.557", "Ge 2.839 5.557 9.132", "Ge 1.390 4.162 10.533", "Si -0.029 5.502 11.935", "Si -1.361 4.120 13.323", "Ge 2.800 8.291 11.928", "Ge 1.351 6.903 13.316", "Si -0.029 8.288 14.711", "Si -1.362 6.904 16.097", "Ge -2.745 5.518 14.704", "Ge 1.355 9.681 16.096", "Si -0.030 11.068 17.487", "Ge -2.745 8.295 17.484", "H -2.648 2.873 7.648", "H -1.130 4.266 6.517", "H 0.110 5.599 7.601", "H 1.552 7.171 6.435", "H -2.649 8.422 7.647", "H -1.129 9.815 6.517", "H -5.438 5.599 7.603", "H 1.552 1.621 6.434", "Si -1.361 4.136 18.875", "Ge 1.353 6.910 18.874", "Si -0.031 8.298 20.265", "Si -1.362 6.913 21.655", "Ge -2.745 5.525 20.263", "Ge 1.354 9.689 21.651", "Si 5.518 5.531 23.037", "Si -1.360 9.697 24.429", "Ge -2.746 8.302 23.046", "Ge 1.349 1.367 24.432", "Si -0.033 2.757 25.822", "Si -1.364 1.373 27.217", "Ge 2.805 5.535 25.821", "Ge 1.354 4.148 27.205", "Si -0.034 5.550 28.578", "Ge -2.742 2.758 28.618", "Si -1.362 9.683 18.875", "Ge 1.354 1.362 18.874", "Si -0.029 2.751 20.263", "Si -1.362 1.365 21.648", "Ge 2.802 5.523 20.263", "Ge 1.354 4.139 21.656", "Si -0.031 5.529 23.046", "Si -1.365 4.140 24.431", "Ge -2.745 2.753 23.038", "Ge 1.356 6.920 24.431", "Si -0.026 8.314 25.817", "Si -1.363 6.923 27.187", "Ge -2.753 5.525 25.819", "Ge 1.352 9.695 27.227", "Si 5.511 5.539 28.615", "Ge -2.743 8.301 28.581", "Si -1.349 4.174 29.978", "Ge 1.338 6.918 29.994", "Si -0.038 8.316 31.386", "Si -1.367 6.929 32.778", "Ge -2.742 5.541 31.379", "Ge 1.355 9.706 32.771", "Si -0.046 0.081 34.066", "Si 4.239 4.278 35.501", "Ge -2.695 8.297 34.242", "Ge 1.319 1.363 35.595", "Si 0.000 2.793 37.016", "Ge 2.780 5.544 36.977", "Si -1.378 9.682 29.986", "Ge 1.362 1.386 29.989", "Si -0.005 2.806 31.364", "Si -1.366 1.388 32.647", "Ge 2.767 5.500 31.374", "Ge 1.348 4.147 32.866", "Si -0.097 5.554 34.225", "Si -1.397 4.051 35.541", "Ge 2.817 8.243 34.088", "Ge 1.342 6.957 35.579", "Si 0.414 8.819 36.805", "Ge -3.251 5.007 36.818", "Ti 1.372 9.676 39.329", "Ti -0.823 8.578 43.480", "Si 1.387 9.680 44.101", "Si -0.865 8.562 38.808", "Si 0.834 8.005 41.447", "Si -0.272 10.240 41.442", "Ti -3.046 7.458 39.523", "Ti 0.282 0.792 43.486", "Si -3.049 7.454 44.080", "Si 0.173 0.846 38.847", "Si -3.610 5.803 41.442", "Si 0.833 2.465 41.477", "Ti -0.785 3.019 39.524", "Ti 2.491 7.469 43.488", "Si -0.835 3.016 44.086", "Si 2.590 7.430 38.870", "Si 4.160 6.902 41.475", "Si -2.504 3.566 41.447", "Ti 3.556 5.240 39.526", "Ti 1.388 4.129 43.513", "Si 3.609 5.245 44.085", "Si 1.386 4.123 38.400", "Si 3.037 3.569 41.476", "Si 1.943 5.793 41.482", "Ti 0.274 6.353 39.535", "Ti -1.952 5.231 43.478", "Si 0.273 6.354 44.080", "Si -1.919 5.229 38.910", "Si -0.261 4.691 41.480", "Si -1.388 6.906 41.473", "Ti -3.608 5.793 46.298", "Si -0.280 10.235 45.687", "Ti 3.052 3.575 46.294", "Si 0.834 2.462 45.677", "Ti -0.277 4.685 46.294", "Si -2.495 3.575 45.687", "Ti 4.161 6.905 46.295", "Si 1.940 5.799 45.677", "Ti 0.832 8.016 46.297", "Si -1.388 6.904 45.679", "Ti -0.278 10.235 50.282", "Si -3.607 5.796 50.946", "Si 1.387 9.679 48.298", "Si 0.278 0.801 48.299", "Ti -3.052 7.461 53.073", "Si 0.277 0.802 52.583", "Si -3.607 5.796 55.065", "Si 0.832 2.467 55.065", "Ti 0.832 2.466 50.280", "Si 3.051 3.576 50.946", "Si -3.052 7.460 48.296", "Si 1.387 4.131 48.296", "Ti 3.606 5.241 53.073", "Si 1.387 4.131 52.585", "Si 3.051 3.577 55.065", "Si 1.942 5.796 55.065", "Ti -2.498 3.576 50.282", "Si -0.278 4.686 50.946", "Si -0.832 3.021 48.296", "Si -1.941 5.240 48.298", "Ti 0.277 6.351 53.073", "Si -1.943 5.241 52.583", "Si -0.278 4.686 55.065", "Si -1.388 6.906 55.065", "Ti 1.942 5.795 50.280", "Si 4.161 6.905 50.946", "Si 3.606 5.241 48.296", "Si 2.496 7.460 48.298", "Ti -0.833 3.022 53.073", "Si 2.496 7.461 52.583", "Si 4.161 6.906 55.065", "Si -2.498 3.576 55.065", "Ti -1.388 6.905 50.281", "Si 0.832 8.015 50.946", "Si 0.277 6.350 48.295", "Si -0.834 8.570 48.298", "Ti 1.387 9.680 53.073", "Si -0.833 8.570 52.583", "Si 0.832 8.016 55.065", "Si -0.278 10.235 55.065"], "doped": ["Si -1.582 3.877 7.902", "Ge 1.146 6.705 7.857", "Si -0.002 8.294 9.212", "Si -1.343 6.916 10.584", "Ge -2.709 5.556 9.158", "Ge -4.162 4.167 10.558", "Si -0.030 11.061 11.960", "Si -1.363 9.683 13.348", "Ge -2.749 8.300 11.954", "Ge 1.348 1.367 13.342", "Si -0.030 2.756 14.737", "Si 4.184 6.925 16.124", "Ge 2.804 5.536 14.730", "Ge 1.353 4.154 16.120", "Si -0.030 5.545 17.511", "Ge -2.746 2.772 17.511", "Si -1.583 9.426 7.902", "Ge 1.146 1.156 7.858", "Si -0.001 2.745 9.211", "Si -1.343 1.368 10.583", "Ge 2.839 5.557 9.158", "Ge 1.387 4.167 10.558", "Si -0.030 5.511 11.961", "Si -1.364 4.133 13.349", "Ge 2.800 8.300 11.954", "Ge 1.349 6.916 13.342", "Si -0.029 8.306 14.737", "Si -1.364 6.925 16.123", "Ge -2.745 5.536 14.730", "Ge 1.353 9.703 16.121", "Si -0.030 11.093 17.512", "Ge -2.746 8.321 17.510", "H -2.648 2.873 7.673", "H -1.130 4.266 6.542", "H 0.110 5.599 7.627", "H 1.552 7.171 6.460", "H -2.649 8.422 7.672", "H -1.129 9.815 6.542", "H -5.438 5.599 7.628", "H 1.552 1.621 6.460", "Si -1.364 4.165 18.900", "Ge 1.350 6.939 18.900", "Si -0.031 8.331 20.291", "Si -1.365 6.951 21.681", "Ge -2.746 5.558 20.289", "Ge 1.351 9.726 21.678", "Si 5.517 5.572 23.063", "Si -1.363 9.742 24.454", "Ge -2.747 8.344 23.070", "Ge 1.346 1.413 24.457", "Si -0.034 2.806 25.849", "Si -1.367 1.424 27.242", "Ge 2.803 5.582 25.846", "Ge 1.351 4.201 27.234", "Si -0.037 5.607 28.603", "Ge -2.746 2.815 28.638", "Si -1.364 9.712 18.901", "Ge 1.352 1.391 18.900", "Si -0.030 2.784 20.289", "Si -1.365 1.403 21.674", "Ge 2.801 5.557 20.289", "Ge 1.351 4.177 21.681", "Si -0.032 5.570 23.071", "Si -1.368 4.186 24.458", "Ge -2.746 2.795 23.065", "Ge 1.353 6.965 24.456", "Si -0.027 8.364 25.841", "Si -1.367 6.980 27.214", "Ge -2.754 5.578 25.845", "Ge 1.348 9.749 27.248", "Si 5.511 5.594 28.639", "Ge -2.742 8.361 28.614", "Si -1.355 4.232 29.999", "Ge 1.333 6.982 30.016", "Si -0.039 8.379 31.417", "Si -1.372 6.988 32.801", "Ge -2.746 5.597 31.405", "Ge 1.350 9.771 32.807", "Si -0.050 0.161 34.090", "Si 4.243 4.322 35.501", "Ge -2.712 8.363 34.246", "Ge 1.329 1.427 35.612", "Si -0.017 2.845 36.991", "Ge 2.752 5.551 36.973", "Si -1.378 9.750 30.020", "Ge 1.359 1.442 30.014", "Si -0.008 2.869 31.382", "Si -1.373 1.474 32.684", "Ge 2.767 5.582 31.401", "Ge 1.347 4.215 32.870", "Si -0.094 5.607 34.241", "Si -1.418 4.192 35.626", "Ge 2.831 8.344 34.151", "Ge 1.337 7.017 35.587", "Si 0.382 8.845 36.827", "Ga -3.330 5.093 36.885", "Ti 1.349 9.645 39.350", "Ti -0.828 8.558 43.479", "Si 1.386 9.660 44.090", "Si -0.887 8.519 38.780", "Si 0.831 7.990 41.442", "Si -0.275 10.214 41.438", "Ti -3.055 7.418 39.501", "Ti 0.281 0.773 43.486", "Si -3.050 7.434 44.077", "Si 0.147 0.827 38.722", "Si -3.608 5.774 41.426", "Si 0.838 2.438 41.468", "Ti -0.776 2.989 39.521", "Ti 2.492 7.447 43.489", "Si -0.835 2.998 44.080", "Si 2.589 7.412 38.867", "Si 4.163 6.878 41.465", "Si -2.502 3.540 41.443", "Ti 3.553 5.214 39.516", "Ti 1.391 4.106 43.509", "Si 3.609 5.226 44.082", "Si 1.389 4.109 38.417", "Si 3.037 3.547 41.468", "Si 1.943 5.775 41.478", "Ti 0.271 6.336 39.542", "Ti -1.953 5.212 43.475", "Si 0.272 6.333 44.074", "Si -1.906 5.177 38.955", "Si -0.257 4.663 41.478", "Si -1.391 6.880 41.465", "Ti -3.607 5.779 46.297", "Si -0.279 10.220 45.681", "Ti 3.052 3.560 46.293", "Si 0.834 2.446 45.673", "Ti -0.277 4.671 46.292", "Si -2.496 3.560 45.680", "Ti 4.161 6.891 46.295", "Si 1.940 5.784 45.673", "Ti 0.832 8.002 46.296", "Si -1.387 6.888 45.675", "Ti -0.278 10.228 50.281", "Si -3.608 5.790 50.945", "Si 1.387 9.669 48.294", "Si 0.278 0.791 48.296", "Ti -3.052 7.461 53.073", "Si 0.277 0.801 52.582", "Si -3.607 5.796 55.065", "Si 0.832 2.467 55.065", "Ti 0.832 2.460 50.280", "Si 3.051 3.571 50.945", "Si -3.052 7.449 48.293", "Si 1.387 4.120 48.294", "Ti 3.606 5.241 53.073", "Si 1.387 4.130 52.582", "Si 3.051 3.577 55.065", "Si 1.942 5.796 55.065", "Ti -2.497 3.570 50.281", "Si -0.278 4.681 50.945", "Si -0.833 3.010 48.294", "Si -1.941 5.230 48.295", "Ti 0.277 6.351 53.073", "Si -1.942 5.241 52.582", "Si -0.278 4.686 55.065", "Si -1.388 6.906 55.065", "Ti 1.942 5.789 50.280", "Si 4.161 6.900 50.945", "Si 3.607 5.230 48.293", "Si 2.496 7.450 48.296", "Ti -0.833 3.022 53.073", "Si 2.497 7.460 52.582", "Si 4.161 6.906 55.065", "Si -2.498 3.576 55.065", "Ti -1.387 6.899 50.280", "Si 0.832 8.010 50.945", "Si 0.277 6.340 48.293", "Si -0.834 8.560 48.294", "Ti 1.387 9.680 53.073", "Si -0.832 8.570 52.581", "Si 0.832 8.016 55.065", "Si -0.278 10.235 55.065"]}, "notes_on_the_results": {"warnings": ["In r²SCAN a site in the first atomic layer of C49-TiSi₂ is only 0.03 eV over the interface's lowest and gives a shift of −0.02 eV, so the shift hangs on which is taken.", "In r²SCAN a site in the first atomic layer of C49-TiSi₂ is only 0.07 eV over the interface's lowest and gives a shift of −0.01 eV, so the shift hangs on which is taken.", "In r²SCAN the Fermi level of the doped cell lies at or past a band edge of Si₀.₅Ge₀.₅. Carriers then limit the shift, which depends on the method's gap and the slab's thickness."]}, "run_times": ["r²SCAN relaxation in our DFT code, 30 runs (176 to 177 atoms): 291 to 580 s each on 16 vCPUs (AMD EPYC).", "search of the dopant's sites with the learned potential PET-MAD (176 atoms): 1,003 s on 16 vCPUs (AMD EPYC).", "r²SCAN single point in our DFT code, 29 runs (2 to 176 atoms): 5 to 611 s each on 16 vCPUs (AMD EPYC).", "HSE06 single point in our DFT code, 6 runs (176 atoms): 387 to 664 s each on 60 vCPUs (AMD EPYC, Intel Xeon).", "HSE06 single point in our DFT code, 2 runs (2 atoms): 6 to 7 s each on 16 vCPUs (AMD EPYC).", "HSE06 single point in our DFT code, 6 runs (176 atoms): 129 to 182 s each on 32 vCPUs (AMD EPYC).", "r²SCAN relaxation in our DFT code, 5 runs (352 atoms): 294 to 590 s each on 32 vCPUs (AMD EPYC).", "r²SCAN single point in our DFT code, 4 runs (352 atoms): 255 to 601 s each on 32 vCPUs (AMD EPYC).", "r²SCAN band edges of a bulk crystal in our DFT code, 2 runs (4 atoms): 8 to 9 s each on 16 vCPUs (AMD EPYC).", "HSE06 band edges of a bulk crystal in our DFT code (4 atoms): 20 s on 16 vCPUs (AMD EPYC)."]}